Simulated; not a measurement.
{"formula": "Ca5TeSe4", "space_group": "I4/m", "property": "spin–orbit splittings at the band edges", "method": {"name": "r²SCAN with spin–orbit coupling", "program": "dft", "known_error": "In our tests on 11 semiconductors with no atom heavier than tellurium, r²SCAN's split-off energies were typically 5% under the measured ones (in Carrier and Wei, arXiv:cond-mat/0403409), while its gaps are usually too narrow, and its spin splittings have had only one test against measurement (Sakano et al., arXiv:1205.3005)."}, "notes": ["The bands, and so the gap, were made self-consistent with spin–orbit coupling, with no atom moved.", "The crystal has an inversion, which with time reversal keeps every level twofold, so no band's spins are split.", "Coordinates of k are in the reciprocal axes of the conventional cell.", "The remaining notes are on the crystal's structure and ground state.", "The gap in r²SCAN+rVV10 is typically 20 to 30% too narrow, by our tests.", "With spin–orbit coupling a gap in r²SCAN+rVV10 is usually too narrow, so it needn't be nearer the real one than the gap without."], "structure": {"cell": {"a": 9.48, "c": 6.014}, "sites": [["Ca", "2a", 0, 0, 0], ["Ca", "8h", 0.1897, 0.3952, 0], ["Te", "2b", 0, 0, 0.5], ["Se", "8h", 0.1026, 0.6991, 0]], "relaxed_in": "r²SCAN+rVV10", "starting_structure": "a calculated one from the Alexandria database"}, "values": {"r²SCAN_gap_without_the_coupling_eV": 2.33, "r²SCAN_gap_with_the_coupling_eV": 2.15, "valence_top_at": "Γ", "conduction_bottom_at": "zone-boundary point k = (0.5, 0.5, 0)", "valence_split_off_energy_eV": 0.53, "valence_spin_splitting_meV": 0, "valence_spin_splitting_coefficient_α_eV_Å": 0, "conduction_spin_splitting_meV": 0, "conduction_spin_splitting_coefficient_α_eV_Å": 0}, "ground_state": {"method": "r²SCAN+rVV10", "program": "dft", "energy_above_hull_meV_per_atom": 20, "magnetic_order": "none"}, "notes_on_the_results": {"notes": ["Without the coupling, the valence edge at Γ has three levels within 23 meV. With it, the second pair of levels there lies 16 meV lower than the first, and the third 540 meV lower. That fits one threefold level which the crystal field has split, with a split-off energy of 532 meV, though the levels' orbitals weren't examined.", "Without the coupling, the conduction edge isn't a threefold level that lies clear of the other bands, so it gets no split-off energy."]}, "run_times": {"this_property": ["r²SCAN single point, 2 runs (10 atoms): 9 s (32 k-points) and 24 s (160 k-points) on 4 vCPUs (AMD EPYC).", "r²SCAN single point with band energies, 4 runs (10 atoms, 32 k-points): from 10 s (bands at 10 k-points) to 23 s (bands at 45 k-points) on 4 vCPUs (AMD EPYC), summing to 74 s.", "r²SCAN+SOC single point with band energies (10 atoms, 32 k-points, with a search for the band edges over many further k-points): 17 s on 16 vCPUs (AMD EPYC).", "Together these used 12 vCPU-minutes."]}}